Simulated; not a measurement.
{"formula": "Y3SbSe2", "space_group": "Immm", "property": "band gap", "method": {"name": "HSE06, without phonons or spin–orbit coupling, but for the values that name the coupling", "program": "dft", "known_error": "In our tests HSE06 closed several narrow gaps, of up to 0.3 eV, and an optical one of 0.75 eV. A zero can also be false where the real crystal has a lower symmetry."}, "notes": ["The calculation keeps the crystal's symmetry, so it could miss a gap that needs orbitals or charges to order, or atoms to pair."], "values": {"band_gap_eV": 0.0, "band_gap_with_spin_orbit_eV": 0.0}, "structure": {"cell": {"a": 4.168, "b": 5.913, "c": 12.475}, "sites": [["Y", "2a", 0, 0, 0], ["Y", "4i", 0, 0, 0.3263], ["Sb", "2d", 0.5, 0, 0.5], ["Se", "4j", 0.5, 0, 0.165]], "relaxed_in": "r²SCAN+rVV10", "starting_structure": "a calculated one from the Alexandria database"}, "ground_state": {"method": "r²SCAN+rVV10", "program": "dft", "energy_above_hull_meV_per_atom": 7, "band_gap_eV": 0.0, "band_gap_with_spin_orbit_eV": 0.0, "magnetic_order": "none"}, "notes_on_the_results": {"notes": ["When HSE06 is made self-consistent with spin–orbit coupling, there is still no gap."]}, "run_times": {"this_property": ["HSE06 single point with band energies (6 atoms, 135 k-points, bands at 10 k-points): 2.5 min on 16 vCPUs (AMD EPYC).", "r²SCAN+SOC single point with band energies (6 atoms, 200 k-points, with a search for the band edges over many further k-points): 14 s on 16 vCPUs (AMD EPYC).", "HSE06+SOC single point with band energies (6 atoms, 135 k-points, bands at 4 k-points): 7.8 min on 16 vCPUs (AMD EPYC).", "r²SCAN single point, 2 runs (6 atoms): 7 s (64 k-points) and 14 s (560 k-points) on 4 vCPUs (AMD EPYC).", "r²SCAN single point with band energies (6 atoms, 320 k-points, bands at 249 k-points): 10 s on 16 vCPUs (AMD EPYC).", "Together these used 2.9 vCPU-hours."]}}